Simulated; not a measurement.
{"formula": "RhAs2", "space_group": "P2_1/c", "property": "relaxed structure and formation energy", "method": {"name": "r²SCAN", "program": "our DFT code", "known_error": "On compounds other than oxides and halides in our tests, it missed measured formation enthalpies by 0.06 eV per atom and volumes by 1.6% on average. Its competing phases and elements may have used one too. Put on one zero, their energies agreed within 0.13 meV per atom in nine of ten, but about one magnetic run in fifty ended in another state."}, "notes": ["A learned potential took the relaxation's first steps, and DFT finished it. No distortion of lower symmetry was looked for, except any that an order of spins or orbitals brings, so the crystal may be unstable against one.", "The hull is built from a list of measured and predicted phases of these elements, in the same method. Most of those were relaxed by a learned potential and then loosely by DFT, which in a few left the potential's cell as it was.", "In our tests the cohesive energies of 22 transition metals missed by 0.4 eV per atom on average, and a compound carries its elements' errors in proportion.", "A label such as As1 counts that element's sites, in the structure's order.", "The formation energy is relative to fcc Rh and black As (not its usual form)."], "caution": "Some of these results are doubtful; see the notes after them.", "values": {"formation_energy_eV_per_atom": -0.568, "energy_above_hull_meV_per_atom": 0, "cohesive_energy_eV_per_atom": 4.29, "band_gap_eV": 0.43, "gap_is_direct": false, "least_direct_gap_eV": 0.54, "density_g_per_cm3": 8.01, "volume_Å3_per_atom": 17.47, "magnetic_order": "none", "dimensions_of_bonding": 3, "is_polar": false, "nearest_neighbours_Å": {"Rh–As": 2.42, "As–As": 2.46}, "neighbours": {"Rh": "6 As at 2.42 to 2.52 Å and 1 Rh at 2.93 Å [RhAs₆ octahedron, angles 80 to 106°]", "As1": "3 Rh (1 at 2.42, 1 at 2.43 and 1 at 2.44 Å) and 1 As at 2.46 Å", "As2": "1 As at 2.46 Å and 3 Rh (1 at 2.50, 1 at 2.51 and 1 at 2.52 Å)"}, "lowest_mixture_of_other_formulas": [{"formula": "RhAs3", "space_group": "Im-3", "share_of_atoms": 0.667, "formation_energy_eV_per_atom": -0.493, "structure_is_from": "the Materials Project"}, {"formula": "RhAs", "space_group": "Pnma", "share_of_atoms": 0.333, "formation_energy_eV_per_atom": -0.523, "structure_is_from": "the Materials Project"}], "energy_above_that_mixture_meV_per_atom": -64}, "measured": ["Measured: density 8.15 g/cm³ (CoSb2 type, X-ray density, X-ray diffraction).", "Measured: density 8.127 g/cm³ (arsenopyrite, 298 K).", "Measured: optical gap 1.15 eV (300 K, direct).", "Measured: optical gap 1.15 eV (powder, 298 K, diffuse reflectance)."], "structure": {"cell": {"a": 6.092, "b": 6.106, "c": 6.178, "beta": 114.17}, "sites": [["Rh", "4e", 0.2278, 0.0009, 0.2114], ["As", "4e", 0.1614, 0.1291, 0.8182], ["As", "4e", 0.3434, 0.6274, 0.1311]], "relaxed_in": "r²SCAN", "before_relaxation": {"source": "a calculated one from the Materials Project", "space_group": "P2_1/c", "cell": {"a": 6.088, "b": 6.103, "c": 6.179, "beta": 114.1}, "sites": [["Rh", "4e", 0.2279, 0.0011, 0.2109], ["As", "4e", 0.1615, 0.1289, 0.8176], ["As", "4e", 0.3432, 0.6277, 0.1299]]}}, "notes_on_the_results": {"notes": ["With a gap as narrow as this crystal's, r²SCAN can put the wrong valley lowest, as it does in Ge.", "Through its 6 As, Rh shares edges with 2 Rh, and corners with 8 Rh (Rh–As–Rh 120 to 126°).", "An estimate puts this formula's other structure higher. It rests on a stored DFT result in ABINIT's r²SCAN, shifted by a fit to the scale of our DFT code's r²SCAN. Only the shift depends on a structure that a learned potential relaxed. The nearest is in space group Pnnm, and is estimated to lie about 40 meV per atom higher.", "The relaxed crystal is itself among the listed phases, one from the Materials Project, and the Materials Project or the COD lists a sample in its space group.", "No moments survive from a start with parallel spins.", "The band gap is indirect, from the zone-boundary point k = (0.5, 0, 0) to the zone-boundary point k = (0.5, 0.5, −0.5). The least direct gap lies at the zone-boundary point k = (0.5, 0, 0). Here k is in the reciprocal axes of the conventional cell.", "In r²SCAN, a gap as narrow as this crystal's is often half the real one, or less."]}, "run_times": {"relaxation_and_ground_state": ["Our DFT code, r²SCAN single point, 3 runs (12 atoms): from 13 s (48 k-points, spin-polarised) to 18 s (180 k-points) on 4 vCPUs (AMD EPYC), summing to 49 s.", "Our DFT code, r²SCAN relaxation (12 atoms, 96 k-points, 7 steps): 11 s on 16 vCPUs (AMD EPYC).", "Our DFT code, r²SCAN single point with band energies, 3 runs (12 atoms, 5×5×5 k-mesh): from 10 s (bands at 58 k-points) to 13 s (bands at 193 k-points) on 16 vCPUs (AMD EPYC), summing to 33 s.", "Our DFT code, r²SCAN single point with band energies (12 atoms, 5×5×5 k-mesh, bands at 23 k-points): 18 s on 4 vCPUs (AMD EPYC).", "Together these used 16 vCPU-minutes."]}}